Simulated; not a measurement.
{"formula": "Ba3WO6", "space_group": "P2_1/c", "property": "orbital make-up of the electronic states", "method": {"name": "r²SCAN, with Löwdin's projections of the states", "program": "our DFT code", "known_error": "In our tests on 61 crystals, our DFT code and VASP agreed within 0.05 eV on a centre and 1 point on a share nine times in ten, but another choice of orbitals often changes a share by 10 to 60% of itself, and typically moves a centre by 0.1 eV, or by 0.3 for an early metal's d and 0.7 for a metal's p."}, "notes": ["Our DFT code projects the states on free atoms' orbitals, made orthogonal by Löwdin's method, and our own script averages over energy, so counts and shares are approximate.", "A shell's centre is the mean energy of the middle 80% of its filled states, over all its element's atoms, and its marks are the means around their 10% and 90% points. Its count includes its share of the bonds, so a formally empty shell has one too.", "What a shell has below the lowest energy that is counted, as in the 2s bands of N, O and F, is left out, so its count can be short.", "Energies are from the valence-band top, and states are counted down to −12 eV, or −17 for Ba 5p. A shell may have gaps between its marks, so its centre is a mean and needn't be a level. Weight in a distant band can pull a mark far out, and the centre too.", "The shares of the highest filled and the lowest empty state are means over any states that are degenerate with them. Those within 0.3 eV can differ, since a flatter band nearby can outweigh that state.", "The rest of the states lies in shells that aren't named, such as most elements' outer s, or in no orbital, as between the atoms. Most metals' empty p shells aren't projected on, so their neighbours' counts and shares take in part of that weight.", "The empty d shell of Ba is projected on for the shares, and not for the counts.", "The d shell of Ba is wide enough to take in part of the neighbours' states, so its weight in the filled states can be too high.", "These states are calculated without spin–orbit coupling, which would split Ba 5p and W 5d.", "The remaining notes are on the crystal's structure and ground state.", "In a wide-gap oxide of Ti, V, Nb, Ta, Mo or W, the gap in r²SCAN is typically 0 to 15% below the measured edge of absorption, by our tests."], "structure": {"cell": {"a": 6.153, "b": 6.293, "c": 10.643, "beta": 124.6}, "sites": [["Ba", "2a", 0, 0, 0], ["Ba", "4e", 0.2588, 0.0385, 0.7479], ["W", "2d", 0.5, 0, 0.5], ["O", "4e", 0.2006, 0.0383, 0.2911], ["O", "4e", 0.2904, 0.6759, 0.0413], ["O", "4e", 0.3897, 0.2515, 0.0584]], "relaxed_in": "r²SCAN", "starting_structure": "a calculated one from the Alexandria database"}, "values": {"filled_shells": {"Ba 5p": {"electrons_per_atom": 5.9, "centre_eV": -10.71, "lower_mark_eV": -11.2, "upper_mark_eV": -9.5}, "W 5d": {"electrons_per_atom": 3.1, "centre_eV": -3.67, "lower_mark_eV": -4.1, "upper_mark_eV": -3.4}, "O 2p": {"electrons_per_atom": 5.2, "centre_eV": -1.7, "lower_mark_eV": -3.8, "upper_mark_eV": -0.3}}, "shares_within_0.3_eV_of_the_valence_band_top_percent": {"O 2p": 94, "Ba 5d": 3, "the rest": 3}, "shares_within_0.3_eV_of_the_conduction_band_bottom_percent": {"W 5d": 57, "Ba 5d": 26, "O 2p": 13, "the rest": 4}, "shares_of_the_highest_filled_state_percent": {"O 2p": 95, "Ba 5d": 2, "the rest": 3}, "shares_of_the_lowest_empty_state_percent": {"W 5d": 56, "Ba 5d": 30, "O 2p": 9, "the rest": 4}}, "ground_state": {"method": "r²SCAN", "program": "our DFT code", "energy_above_hull_meV_per_atom": 27, "magnetic_order": "none"}, "notes_on_the_results": {"notes": ["The highest energy at which Ba 5p holds most of the states is −10.08 eV, and the next band begins 5.80 eV above that.", "The remaining notes are on the crystal's structure and ground state.", "The crystal lies 27 meV per atom above another structure of this formula, one built by analogy with a form of Sr₃WO₆, in space group P1."]}, "run_times": {"this_property": ["Our DFT code, r²SCAN single point with density of states, 2 runs (20 atoms, 48 k-points, 567-point k-mesh for the density of states): 51 to 54 s each on 16 vCPUs (AMD EPYC).", "Of these, the runs added for the analysis of the shells (methods run: r²SCAN) used 14 vCPU-minutes.", "Of these, the runs added for the analysis of the band edges (methods run: r²SCAN) used 14 vCPU-minutes.", "A calculation may also rest on runs that weren't added for it."]}}